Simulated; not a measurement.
{"material": "amorphous La₀.₉Hf₀.₁O₁.₅₅ on Si", "family": "amorphous insulators on silicon, germanium and other cubic channels", "design": {"channel": "Si", "host": "La", "guest": "Hf", "share": 0.1, "nitrogen": 0}, "what": "one cell of amorphous La₀.₉Hf₀.₁O₁.₅₅", "formula": "Hf4La32O56", "method": "Quenched from the melt with the learned potential PET-MAD, which also gave the vibrations, and relaxed with its cell in r²SCAN (our DFT code). The gap with vibrations is from one snapshot, so its difference from the gap at rest is noisy. A gap is at Γ. It passes over one filled level for every 20 anions, and up to as many empty ones that are spread over fewer than ten atoms. The optical permittivity is from r²SCAN in VASP.", "check_against_measurements": {"summary": "This method failed its check, against internal photoemission from one group on 12 channels and photoemission from seven groups on silicon. Between channels, a change in the insulator's conduction edge over the channel's valence edge was 0.68 eV off (root mean square), where 0.5 was allowed and predicting no change gives 0.70. A change of insulator was 0.69 eV off for electrons, against 0.64, and 0.87 for holes, against 0.92. Without silica, both were about twice as far off as predicting no change. Against internal photoemission, the conduction edges of insulators other than silica lay 0.5 eV too low on silicon, on average, and 0.5 eV too high on germanium. Barriers for holes were 0.7 eV too high on average, and Al₂O₃'s and HfO₂'s on silicon 0.9 to 2.3 eV too high. Nine of the alloy channels weren't compared, SiGe among them. The channel's gap, which the barrier for electrons subtracts, is unchecked, as are the density, the permittivity and the bonds.", "properties": {}}, "caveats": ["By our own rule, a cell is partly crystallised if its cations' strongest Bragg peak is over half a perfect crystal's. Glassy ones have 0.15 to 0.4 of it, and some lie between.", "The hybrid's gaps of these glasses can miss those of real films by about 2 eV either way. Silica's is 9.9 eV against a measured 8.9 (Afanas'ev and Stesmans, 2000)."], "quench_ps": 13.8, "partly_crystallised": false, "density_g_cm3": 6.276, "optical_permittivity_zz": 4.077, "gap_ev": {"r2scan": 3.895, "hse06": 4.88, "dielectric_dependent_pbe0": 5.576, "dielectric_dependent_pbe0_with_vibrations": 5.375}, "cations": {"Hf": {"anions_around": 5.25, "median_bond_angstrom": 2.046}, "La": {"anions_around": 6.219, "median_bond_angstrom": 2.46}}, "largest_force_left_ev_angstrom": 0.066, "structure_from_learned_potential": {"lattice_angstrom": [[11.658, 0.0, 0.0], [0.0, 11.658, 0.0], [0.0, 0.0, 11.658]], "sites_fractional": [["O", 0.4121, 0.1322, 0.16], ["Hf", 0.2144, 0.0168, 0.5281], ["O", 0.6829, 0.2988, 0.0289], ["O", 0.1253, 0.201, 0.8971], ["La", 0.751, 0.8945, 0.1195], ["La", 0.2277, 0.6883, 0.748], ["O", 0.5994, 0.3881, 0.5396], ["O", 0.0296, 0.7499, 0.0868], ["La", 0.0718, 0.9456, 0.1398], ["La", 0.1929, 0.634, 0.0723], ["La", 0.5638, 0.6633, 0.2268], ["La", 0.431, 0.9675, 0.0368], ["O", 0.5457, 0.4048, 0.8305], ["O", 0.6009, 0.1831, 0.4086], ["La", 0.9391, 0.6818, 0.2757], ["La", 0.9567, 0.2223, 0.6554], ["O", 0.6413, 0.9227, 0.679], ["La", 0.1926, 0.4155, 0.5162], ["O", 0.9331, 0.3684, 0.0237], ["O", 0.4201, 0.3115, 0.3428], ["O", 0.3539, 0.6737, 0.2211], ["O", 0.5602, 0.5691, 0.0315], ["La", 0.3272, 0.4685, 0.2546], ["O", 0.9625, 0.0323, 0.7283], ["O", 0.8146, 0.9486, 0.4989], ["La", 0.0783, 0.4016, 0.8739], ["La", 0.7617, 0.3922, 0.4037], ["O", 0.4221, 0.3719, 0.0888], ["O", 0.9219, 0.4376, 0.7159], ["La", 0.1196, 0.0058, 0.8539], ["O", 0.3749, 0.3803, 0.6007], ["La", 0.8562, 0.1876, 0.0443], ["La", 0.7927, 0.9729, 0.8192], ["O", 0.4527, 0.8585, 0.8703], ["La", 0.9133, 0.0888, 0.3579], ["O", 0.76, 0.1788, 0.7519], ["O", 0.8392, 0.22, 0.4988], ["La", 0.595, 0.2079, 0.8693], ["O", 0.2801, 0.9654, 0.3737], ["O", 0.6138, 0.6415, 0.7074], ["O", 0.8698, 0.4933, 0.2513], ["O", 0.69, 0.058, 0.9835], ["La", 0.4834, 0.5591, 0.5713], ["La", 0.6906, 0.0949, 0.5657], ["O", 0.1162, 0.5777, 0.6258], ["O", 0.9105, 0.9132, 0.2544], ["O", 0.6273, 0.4478, 0.2542], ["O", 0.7775, 0.5748, 0.8978], ["O", 0.1359, 0.3056, 0.6751], ["La", 0.7214, 0.4678, 0.7385], ["O", 0.4112, 0.1303, 0.8979], ["La", 0.0316, 0.383, 0.2152], ["La", 0.4456, 0.9281, 0.6986], ["O", 0.0598, 0.075, 0.5053], ["O", 0.7746, 0.5458, 0.5561], ["O", 0.7596, 0.7007, 0.1824], ["O", 0.3528, 0.613, 0.9074], ["O", 0.9817, 0.4313, 0.4651], ["O", 0.0872, 0.8166, 0.7885], ["Hf", 0.4354, 0.4683, 0.9447], ["La", 0.7535, 0.4837, 0.0804], ["O", 0.3844, 0.7479, 0.621], ["O", 0.9453, 0.997, 0.9918], ["La", 0.2741, 0.1578, 0.304], ["La", 0.5957, 0.7125, 0.8982], ["Hf", 0.4782, 0.268, 0.5032], ["La", 0.315, 0.23, 0.7296], ["O", 0.5056, 0.158, 0.6456], ["La", 0.9327, 0.7117, 0.8939], ["O", 0.1003, 0.5956, 0.8953], ["O", 0.1804, 0.4209, 0.0789], ["O", 0.8128, 0.2184, 0.2344], ["La", 0.3212, 0.7574, 0.4171], ["O", 0.3036, 0.3683, 0.8769], ["O", 0.8518, 0.7811, 0.716], ["La", 0.2768, 0.2336, 0.0262], ["O", 0.2591, 0.0265, 0.6967], ["O", 0.9293, 0.7015, 0.485], ["O", 0.5617, 0.8341, 0.1151], ["O", 0.7607, 0.8181, 0.9427], ["O", 0.3105, 0.1677, 0.5043], ["Hf", 0.9507, 0.5493, 0.5761], ["O", 0.5455, 0.7026, 0.4312], ["O", 0.1807, 0.8468, 0.5446], ["La", 0.5716, 0.2568, 0.2074], ["O", 0.1906, 0.3411, 0.3285], ["O", 0.0732, 0.1375, 0.2193], ["La", 0.9856, 0.8687, 0.5949], ["O", 0.2319, 0.9842, 0.0288], ["O", 0.1102, 0.5734, 0.2453], ["La", 0.7177, 0.7573, 0.5638], ["O", 0.323, 0.559, 0.442]]}, "structure_after_r2scan": {"lattice_angstrom": [[12.081, 0.166, -0.213], [0.166, 11.238, -0.073], [-0.213, -0.073, 11.807]], "sites_fractional": [["O", 0.4244, 0.1229, 0.153], ["Hf", 0.2023, 0.0304, 0.5369], ["O", 0.6909, 0.304, 0.033], ["O", 0.1485, 0.1996, 0.9228], ["La", 0.7387, 0.9045, 0.1116], ["La", 0.2265, 0.687, 0.747], ["O", 0.6111, 0.3729, 0.5559], ["O", 0.0053, 0.7351, 0.0707], ["La", 0.0617, 0.9338, 0.1408], ["La", 0.2009, 0.6674, 0.0645], ["La", 0.5621, 0.6694, 0.2214], ["La", 0.4148, 0.9505, 0.0215], ["O", 0.5435, 0.4179, 0.8358], ["O", 0.5298, 0.1215, 0.446], ["La", 0.935, 0.6948, 0.2718], ["La", 0.9528, 0.2286, 0.6324], ["O", 0.6428, 0.925, 0.6663], ["La", 0.1983, 0.3872, 0.5122], ["O", 0.9452, 0.3625, 0.0261], ["O", 0.4487, 0.3269, 0.3702], ["O", 0.3566, 0.665, 0.2166], ["O", 0.5679, 0.5804, 0.0304], ["La", 0.3402, 0.4625, 0.261], ["O", 0.9612, 0.045, 0.7262], ["O", 0.8117, 0.9536, 0.4965], ["La", 0.078, 0.3978, 0.8724], ["La", 0.7638, 0.4212, 0.4056], ["O", 0.4386, 0.381, 0.0902], ["O", 0.9306, 0.4384, 0.7232], ["La", 0.1136, 0.0051, 0.8557], ["O", 0.3738, 0.3923, 0.6162], ["La", 0.858, 0.1768, 0.0433], ["La", 0.797, 0.9719, 0.8106], ["O", 0.477, 0.8718, 0.8543], ["La", 0.8894, 0.0777, 0.3496], ["O", 0.7512, 0.2025, 0.7414], ["O", 0.8162, 0.2285, 0.4719], ["La", 0.5919, 0.2075, 0.8673], ["O", 0.2851, 0.9685, 0.4022], ["O", 0.615, 0.6374, 0.6921], ["O", 0.8936, 0.4813, 0.2534], ["O", 0.6997, 0.0604, 0.9595], ["La", 0.4734, 0.5753, 0.5627], ["La", 0.6854, 0.1011, 0.5644], ["O", 0.1247, 0.5642, 0.6274], ["O", 0.9006, 0.9013, 0.2417], ["O", 0.6482, 0.4431, 0.2461], ["O", 0.7763, 0.5667, 0.892], ["O", 0.1302, 0.2914, 0.685], ["La", 0.7246, 0.4513, 0.7311], ["O", 0.4075, 0.138, 0.9129], ["La", 0.0447, 0.3576, 0.2076], ["La", 0.4502, 0.93, 0.6798], ["O", 0.0487, 0.0849, 0.5005], ["O", 0.7909, 0.5408, 0.5639], ["O", 0.753, 0.6982, 0.1855], ["O", 0.3543, 0.6342, 0.9137], ["O", 0.9928, 0.4107, 0.4826], ["O", 0.0807, 0.8143, 0.7797], ["Hf", 0.4409, 0.4838, 0.9486], ["La", 0.7644, 0.4924, 0.0793], ["O", 0.3762, 0.7457, 0.6178], ["O", 0.9501, 0.9932, 0.9757], ["La", 0.358, 0.1369, 0.3341], ["La", 0.6087, 0.7089, 0.8812], ["Hf", 0.4781, 0.2762, 0.5362], ["La", 0.3121, 0.2321, 0.7493], ["O", 0.5006, 0.165, 0.6772], ["La", 0.9331, 0.7016, 0.8873], ["O", 0.1114, 0.5939, 0.8924], ["O", 0.1855, 0.4619, 0.1187], ["O", 0.7507, 0.1245, 0.2077], ["La", 0.2613, 0.7561, 0.3984], ["O", 0.3028, 0.3847, 0.8936], ["O", 0.8535, 0.7791, 0.7104], ["La", 0.2932, 0.2501, 0.0433], ["O", 0.2563, 0.0249, 0.7027], ["O", 0.9358, 0.6921, 0.4817], ["O", 0.5564, 0.8492, 0.1191], ["O", 0.7631, 0.8169, 0.9357], ["O", 0.2989, 0.1842, 0.5261], ["Hf", 0.9642, 0.5439, 0.5837], ["O", 0.5801, 0.6682, 0.4291], ["O", 0.1635, 0.856, 0.5463], ["La", 0.5898, 0.2542, 0.1903], ["O", 0.2169, 0.3035, 0.307], ["O", 0.9992, 0.1487, 0.195], ["La", 0.9813, 0.8715, 0.5938], ["O", 0.2193, 0.9059, 0.0226], ["O", 0.1244, 0.766, 0.2637], ["La", 0.7217, 0.751, 0.5579], ["O", 0.2957, 0.5505, 0.4349]]}, "run_times": ["r²SCAN and HSE06 on the channel's crystal in our DFT code (8 atoms): 26 s on 16 vCPUs (Intel Xeon).", "melt, quench and vibrations of the glass with PET-MAD, 6 runs (92 atoms): 702 to 2,034 s each on 4 vCPUs (AMD EPYC, Intel Xeon).", "r²SCAN relaxation of the glass in our DFT code, 6 runs (92 atoms): 170 to 773 s each on 16 vCPUs (AMD EPYC, Intel Xeon).", "levels of the glass in our DFT code, once with HSE06 and twice with dielectric-dependent PBE0, 6 runs (92 atoms): 469 to 843 s each on 16 vCPUs (AMD EPYC, Intel Xeon).", "melt and quench of the insulator on the channel with PET-MAD, 10 runs (206 atoms): 466 to 1,811 s each on 16 vCPUs (AMD EPYC, Intel Xeon).", "r²SCAN relaxation of the stack in our DFT code, 10 runs (206 atoms): 131 to 297 s each on 16 vCPUs (AMD EPYC, Intel Xeon)."]}